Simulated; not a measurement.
{"formula": "TlSe", "space_group": "I4/mcm", "property": "the formation energy and the cohesive energy", "method": {"name": "the RPA on formation and cohesion, starting from the crystal as relaxed in r²SCAN+rVV10", "program": "VASP 6.6.1", "as_run": ["VASP calculated the energy by the RPA, with exact exchange, on r²SCAN's orbitals, for the structure that r²SCAN+rVV10 relaxed, and moved no atom."], "by_quantity": ["formation energy, cohesive energy: RPA"], "in_general": "Exact exchange plus correlation in the random-phase approximation (RPA), on r²SCAN's orbitals, for the relaxed crystal, its elements and most free atoms, without vibrations. It takes metals and magnets. In our tests it missed 41 measured formation enthalpies by 0.05 eV per atom on average, and r²SCAN by 0.07. Twelve light insulators' cohesive energies were 0.1 to 0.4 eV per atom below the measurements in Goldzak et al. (2022). VASP gives the exchange and correlation energies. In a second check, our DFT code repeats them for the crystal and most elements, but no free atom. Our own scripts combine and extrapolate runs with several cutoffs, k-meshes, boxes and frozen cores.", "caveats": ["The error is judged from the changes with the k-mesh and from tests against a second program. The cohesive energy's error also has an allowance for the free atoms, which is largest, and partly a guess, for an open d shell. Both errors leave out the RPA's own error.", "The RPA's orbitals, r²SCAN's and not PBEsol's, were chosen here partly because they matched measured energies and volumes slightly better, in tests that may have included this crystal."]}, "notes": ["VASP calculated the energy by the RPA, with exact exchange, on r²SCAN's orbitals, for the structure that r²SCAN+rVV10 relaxed, and moved no atom.", "The error is judged from the changes with the k-mesh and from tests against a second program. The cohesive energy's error also has an allowance for the free atoms, which is largest, and partly a guess, for an open d shell. Both errors leave out the RPA's own error. Between two forms of one formula the elements cancel, which usually leaves an error of 0.01 to 0.025 eV per atom. The calculations went as far as 64 k-points for TlSe."], "values": {"formation_energy_by_the_RPA_in_eV_per_atom": -0.36, "cohesive_energy_by_the_RPA_in_eV_per_atom": 2.65}, "structure": {"cell": {"a": 8.023, "c": 7.027}, "sites": [["Tl", "4a", 0, 0, 0.25], ["Tl", "4b", 0, 0.5, 0.25], ["Se", "8h", 0.1802, 0.6802, 0]], "relaxed_in": "r²SCAN+rVV10", "starting_structure": "a measured one from the Crystallography Open Database"}, "notes_on_the_results": {"notes": ["Formation energy by the RPA: −0.36 ± 0.03 eV per atom, from hcp Tl (space group P6_3/mmc) and trigonal Se (space group P3_121), whose energies were found beforehand. Solid Tl and Se are as r²SCAN+rVV10 relaxed them.", "r²SCAN+rVV10 itself gives a formation energy of −0.371 eV per atom.", "Cohesive energy by the RPA: 2.65 ± 0.06 eV per atom, from free atoms, without zero-point motion. For comparison, it gives 2.22 for hcp Tl and 2.37 for trigonal Se, in eV per atom.", "r²SCAN+rVV10 itself gives a cohesive energy of 2.90 eV per atom. On the same structure as the RPA, exact exchange alone gives 1.0 eV per atom. All of these leave out spin–orbit coupling, which lowers a free atom of Tl, whose shell is open. That alone would make a measured cohesive energy lower, by up to about 0.38 eV per atom."], "on_the_method": {"uncertainty_of_the_calculation": {"formation energy": "0.03 eV per atom", "cohesive energy": "0.06 eV per atom"}}}, "run_times": {"this_calculation": ["Choice of k-meshes: 1 s on 4 vCPUs (AMD EPYC).", "VASP, r²SCAN ground state (8 atoms, 12×12×12 k-mesh): 8.6 min on 16 vCPUs (Intel Xeon).", "VASP, RPA@r²SCAN total energy with its ground state (8 atoms, 2×2×2 k-mesh, 400 eV cutoff, all bands, 267 eV response cutoff): 63 min on 32 vCPUs (Intel Xeon).", "VASP, EXX@r²SCAN energy with its ground state, 2 runs (8 atoms, 2×2×2 k-mesh): 44 to 92 s each on 16 vCPUs (AMD EPYC).", "VASP, RPA@r²SCAN total energy at reduced cutoffs with its ground state (8 atoms, 2×2×2 k-mesh, 320 eV cutoff, bands to 151 eV, 103 eV response cutoff): 2.9 min on 16 vCPUs (AMD EPYC).", "VASP, RPA@r²SCAN total energy at reduced cutoffs with its ground state, 2 runs (8 atoms, 320 eV cutoff, bands to 151 eV, 103 eV response cutoff): 7.9 min (3×3×3 k-mesh) and 31 min (4×4×4 k-mesh) on 32 vCPUs.", "Together these used 58 vCPU-hours."]}}